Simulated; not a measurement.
{"formula": "TaAsTe", "space_group": "Immm", "property": "band gap", "method": {"name": "HSE06, without phonons or spin–orbit coupling, but for the values that name the coupling", "program": "dft", "known_error": "In our tests HSE06 closed several narrow gaps, of up to 0.3 eV, and an optical one of 0.75 eV. A zero can also be false where the real crystal has a lower symmetry."}, "notes": ["The calculation keeps the crystal's symmetry, so it could miss a gap that needs orbitals or charges to order, or atoms to pair."], "structure": {"cell": {"a": 3.661, "b": 5.388, "c": 12.9}, "sites": [["Ta", "4i", 0, 0, 0.387], ["As", "4g", 0, 0.2514, 0], ["Te", "4j", 0.5, 0, 0.2106]], "relaxed_in": "r²SCAN", "starting_structure": "a calculated one from the Alexandria database"}, "values": {"band_gap_eV": 0.0, "band_gap_with_spin_orbit_eV": 0.0}, "ground_state": {"method": "r²SCAN", "program": "dft", "energy_above_hull_meV_per_atom": 101, "band_gap_eV": 0.0, "band_gap_with_spin_orbit_eV": 0.0, "magnetic_order": "none"}, "notes_on_the_results": {"notes": ["When HSE06 is made self-consistent with spin–orbit coupling, there is still no gap."]}, "run_times": {"this_property": ["HSE06 single point with band energies (6 atoms, 135 k-points, bands at 9 k-points): 37 s on 16 vCPUs (Intel Xeon).", "HSE06 single point (6 atoms, 135 k-points): 34 s on 16 vCPUs (Intel Xeon).", "r²SCAN+SOC single point with band energies (6 atoms, 240 k-points, with a search for the band edges over many further k-points): 42 s on 16 vCPUs (Intel Xeon).", "HSE06+SOC single point with band energies (6 atoms, 135 k-points, bands at 4 k-points): 3.0 min on 16 vCPUs (Intel Xeon).", "Together these used 79 vCPU-minutes."]}}